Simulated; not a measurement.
{"formula": "KEuGeS4", "space_group": "P2_1", "property": "relaxed structure and ground state", "method": {"name": "r²SCAN+rVV10", "program": "dft", "in_general": "The crystal is relaxed with density functional theory in a plane-wave PAW code, using r²SCAN+rVV10, with spin. That is r²SCAN, a meta-GGA functional, with the nonlocal rVV10 term for dispersion forces. DFT starts from a learned potential's guess (PET-MAD or PET-OMat) where that lies near the starting structure, and from the starting structure too where the guess goes far. A few collinear magnetic orders are tried wherever a moment survives, and the relaxation keeps the starting symmetry unless such an order lowers it. All this is at 0 K, for perfectly ordered crystals, without zero-point energy, spin–orbit coupling or a Hubbard U.", "caveats": ["r²SCAN can make the volume of a compound of divalent Eu 5% too small. It also binds trivalent Eu too weakly, by about 0.6 eV for each Eu atom beyond its usual error, in our test against measurement.", "The ground state's runs didn't search the filling of the open d or f shell, so a state of lower energy, perhaps with a gap, may have been missed."]}, "notes": ["r²SCAN can make the volume of a compound of divalent Eu 5% too small. It also binds trivalent Eu too weakly, by about 0.6 eV for each Eu atom beyond its usual error, in our test against measurement."], "caution": "Some of these results are doubtful; see the notes after them.", "values": {"volume_Å3_per_atom": 25.57, "density_g_per_cm3": 3.64, "formation_energy_eV_per_atom": -1.314, "cohesive_energy_eV_per_atom": 4.13, "band_gap_eV": 0.0, "magnetic_order": "ferromagnetic", "net_spin_moment_μB_per_formula_unit": 6.0, "largest_atomic_spin_moment_μB": 6.35}, "structure": {"cell": {"a": 6.617, "b": 6.665, "c": 8.522, "beta": 107.71}, "sites": [["K", "2a", 0.2359, 0, 0.4363], ["Eu", "2a", 0.2657, 0.9743, 0.9426], ["Ge", "2a", 0.2807, 0.5188, 0.1831], ["S", "2a", 0.0742, 0.5726, 0.9283], ["S", "2a", 0.0844, 0.5243, 0.3478], ["S", "2a", 0.4739, 0.2568, 0.7704], ["S", "2a", 0.4786, 0.246, 0.212]], "relaxed_in": "r²SCAN+rVV10", "starting_structure": "a measured one from the Crystallography Open Database", "before_relaxation": {"space_group": "P2_1", "cell": {"a": 6.51, "b": 6.649, "c": 8.603, "beta": 107.8}, "sites": [["K", "2a", 0.2329, 0, 0.4361], ["Eu", "2a", 0.2698, 0.9822, 0.9475], ["Ge", "2a", 0.2792, 0.5165, 0.1792], ["S", "2a", 0.0729, 0.5746, 0.927], ["S", "2a", 0.0792, 0.5187, 0.3411], ["S", "2a", 0.4741, 0.2554, 0.7753], ["S", "2a", 0.4843, 0.2459, 0.2084]]}}, "measured": ["Measured at 167 K: a = 6.510 Å, b = 6.649 Å, c = 8.603 Å and β = 107.80° (Evenson and Dorhout, Inorganic Chemistry, 2001; COD 4319635). The relaxed volume is 1.0% larger. In the measured cell, the relaxed fractional coordinates put every atom within 0.07 Å of its measured place."], "notes_on_the_results": {"notes": ["Relaxed KEuGeS₄: space group P2_1, 14 atoms in the primitive cell, 25.57 Å³ per atom, 3.64 g/cm³", "Neighbours: K has 8 S at 3.20 to 3.65 Å [1 more S at 4.31 Å]. Eu has 7 S at 2.85 to 2.97 Å. Ge has 4 S (1 at 2.18, 2 at 2.21 and 1 at 2.22 Å) [GeS₄ tetrahedron, angles 101 to 115°]. S1 has 1 Ge at 2.21 Å, 2 Eu at 2.86 and 2.95 Å and 1 K at 3.20 Å. S2 has 1 Ge at 2.18 Å, 1 Eu at 2.85 Å and 3 K (1 at 3.21, 1 at 3.34 and 1 at 3.65 Å). S3 and S4 have 1 Ge at 2.21 to 2.22 Å, 2 Eu at 2.88 to 2.97 Å and 2 K at 3.28 to 3.46 Å. The shortest Eu–Ge distance is 3.46 Å and K–Ge 3.80 Å.", "Formation energy: −1.314 eV per atom, from bcc K (space group Im-3m), distorted bcc Eu (space group Cmme, antiferromagnetic in r²SCAN+rVV10), Ge (space group Fd-3m) and orthorhombic S₈ (space group Fddd).", "A moment of about 6 μB marks Eu as trivalent, or nearly so. The real trivalent ion has no moment in its ground state, since its orbital moment, which is left out here, cancels its spin. r²SCAN+rVV10 also puts its one empty majority-spin 4f level at or just above the Fermi level, which closes any real gap or makes it far too narrow.", "Magnetism: undecided, since the lowest states are too close to rank with confidence. One has opposed spins and no net moment, and the results here are for another, which is ferromagnetic, with a net moment of 6.00 μB per formula unit (μ₀M = 0.391 T). The moments within atomic spheres, whose radii are about 0.4 of each atom's shortest bond and so grow with it, are Eu 6.35, S1 −0.07, S2 −0.06, S3 −0.08, S4 −0.08 μB.", "This is the lowest state found from ten collinear starts. On the structure relaxed from parallel spins, rougher runs with fewer k-points give the states these energies in meV per Eu, by the share of Eu–Eu pairs that are opposed: parallel, 0; none at 4.45 Å, none at 5.15 Å, none at 6.62 Å and all at 8.02 Å, +1.1; half at 4.45 Å, half at 5.15 Å, none at 6.62 Å and half at 8.02 Å, +4.0; none at 4.45 Å, all at 5.15 Å, all at 6.62 Å and none at 8.02 Å, +5.1; all at 4.45 Å, all at 5.15 Å, none at 6.62 Å and all at 8.02 Å, +8.2. With the full k-points, and relaxed only where that promised a gain, the best other state lies 1.2 meV per Eu higher. The list leaves out further states, from +5.5 up.", "Band gap (r²SCAN+rVV10): none, as the valence and conduction bands overlap, by at least 0.07 eV. The density of states at the Fermi level, averaged over about 0.1 eV, is 0.34 per eV per atom. Its spin polarisation is 95%, in favour of the majority spin. It is a half-metal: the minority spin has a gap of 3.11 eV, with the Fermi level 0.07 eV above the gap's lower edge. But r²SCAN puts europium's filled 4f states too high, which often closes a gap, and makes what is said of the two spins unreliable. The electrons here nearly fill whole bands, so the real crystal may well be a semiconductor."], "on_the_method": {"caveats": ["A moment of about 6 μB marks Eu as trivalent, or nearly so. The real trivalent ion has no moment in its ground state, since its orbital moment, which is left out here, cancels its spin. r²SCAN+rVV10 also puts its one empty majority-spin 4f level at or just above the Fermi level, which closes any real gap or makes it far too narrow.", "The density of states at the Fermi level, averaged over about 0.1 eV, is 0.34 per eV per atom. Its spin polarisation is 95%, in favour of the majority spin. It is a half-metal: the minority spin has a gap of 3.11 eV, with the Fermi level 0.07 eV above the gap's lower edge. But r²SCAN puts europium's filled 4f states too high, which often closes a gap, and makes what is said of the two spins unreliable."]}}, "run_times": {"this_calculation": ["r²SCAN+rVV10 single point (14 atoms, 24 k-points, spin-polarised): 2.4 min on 4 vCPUs (Intel Xeon).", "r²SCAN+rVV10 single point, 15 runs (spin-polarised): from 26 s (14 atoms, 96 k-points, light settings) to 5.2 min (28 atoms, 48 k-points, light settings) on 16 vCPUs, summing to 27 min.", "r²SCAN+rVV10 relaxation (14 atoms, 96 k-points, spin-polarised, 7 steps): 4.7 min on 16 vCPUs (AMD EPYC).", "r²SCAN+rVV10 single point with band energies, 2 runs (14 atoms, 240 k-points, spin-polarised): 1.8 min (bands at 20 k-points) and 7.7 min (bands at 176 k-points) on 16 vCPUs.", "Together these used 11 vCPU-hours."]}}